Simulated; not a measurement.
{"formula": "BaNb2O6", "space_group": "C222_1", "property": "Bader charges", "method": {"name": "r²SCAN, with Bader's analysis of the density", "program": "our DFT code", "known_error": "In our tests on over 100 crystals, our DFT code's and VASP's mean charges of an element differed by 0.01 e in the median, and by about 0.3 e at most, in perchlorates, where our DFT code's match a calculation with all the electrons."}, "notes": ["Sites are numbered by element in the order of the structure's list, and are given only where an element's atoms differ by 0.05 e or more.", "A Bader charge is not an oxidation state: in a salt it's usually smaller, and in an alloy it also counts how the atoms share the space.", "Our own script averages the atoms' charges, and gives any maximum of the density on a bond between two like atoms of a non-metal or metalloid to those atoms.", "The remaining notes are on the crystal's structure and ground state.", "A real form can lie above another if it is made at high pressure or temperature. DFT can also misrank two forms, as r²SCAN puts rutile above anatase, and hcp Co above bcc.", "In a wide-gap oxide of Ti, V, Nb, Ta, Mo or W, the gap in r²SCAN is typically 0 to 15% below the measured edge of absorption, by our tests."], "structure": {"cell": {"a": 7.821, "b": 12.278, "c": 10.34}, "sites": [["Ba", "4b", 0, 0.0735, 0.25], ["Ba", "4b", 0, 0.6304, 0.25], ["Nb", "8c", 0.2285, 0.3617, 0.0722], ["Nb", "8c", 0.2319, 0.1432, 0.9228], ["O", "4a", 0.1979, 0, 0], ["O", "4a", 0.8091, 0, 0], ["O", "8c", -0.0002, 0.3799, 0.4648], ["O", "8c", -0.0021, 0.1589, 0.6145], ["O", "8c", 0.2197, 0.2009, 0.3914], ["O", "8c", 0.2148, 0.4189, 0.25], ["O", "8c", 0.2192, 0.2035, 0.1078]], "relaxed_in": "r²SCAN", "starting_structure": "a measured one from the Crystallography Open Database"}, "values": {"mean_charges_e": {"Ba": 1.67, "Nb": 2.86, "O": -1.23}, "charges_of_unlike_sites_e": {"O1": -1.23, "O2": -1.23, "O3": -1.18, "O4": -1.19, "O5": -1.27, "O6": -1.26, "O7": -1.26}, "mean_basin_volumes_Å3": {"Ba": 23.6, "Nb": 9.1, "O": 13.7}}, "ground_state": {"method": "r²SCAN", "program": "our DFT code", "energy_above_hull_meV_per_atom": 7, "magnetic_order": "none"}, "notes_on_the_results": {"notes": ["The remaining notes are on the crystal's structure and ground state.", "The crystal lies 7 meV per atom above another structure of this formula, a measured one (COD 1534920) in space group P2_1/c."]}, "run_times": {"this_property": ["Our DFT code, r²SCAN single point with Bader charges (36 atoms, 96 k-points): 46 s on 16 vCPUs (AMD EPYC)."]}}